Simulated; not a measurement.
{"formula": "Ba8In2Ge", "space_group": "C2/m", "property": "magnetic ground state among collinear orders", "method": {"name": "r²SCAN", "program": "dft", "known_error": "On metals with no moment on V to Ni or in an f shell in our tests, it told rightly whether a magnet has a net moment or is an antiferromagnet in 4 of 7, gave moments to 7 of 18 that have no magnetic order, and made weak magnets' moments several times too large. Its competing phases and elements may have used any of our builds. Put on one zero, their energies agreed within 0.13 meV per atom in nine of ten, but about one magnetic run in fifty ended in another state."}, "notes": ["The moments are spins alone, and a site's is that within a sphere whose radius is about 0.4 of its atom's shortest bond.", "A label such as Ba1 counts that element's sites, in the structure's order.", "The polarisation is averaged over about 0.1 eV."], "caution": "Some of these results are doubtful; see the notes after them.", "structure": {"cell": {"a": 21.249, "b": 5.99, "c": 8.266, "beta": 108.64}, "sites": [["Ba", "4i", 0.0964, 0, 0.4198], ["Ba", "4i", 0.1577, 0, 0.9492], ["Ba", "4i", 0.2904, 0, 0.7026], ["Ba", "4i", 0.4754, 0, 0.2032], ["In", "4i", 0.3188, 0, 0.3014], ["Ge", "2a", 0, 0, 0]], "relaxed_in": "r²SCAN", "starting_structure": "a calculated one from the Alexandria database"}, "values": {"magnetic_order": "ferromagnetic", "kind_of_order_is_decided_in_this_method": false, "net_moment_μB_per_formula_unit": 1.99, "magnetisation_T": 0.046, "site_moments_μB": {"Ba1": 0.1, "Ba2": 0.04, "Ba3": 0.07, "Ba4": 0.09, "In": -0.07, "Ge": -0.1}, "spin_polarisation_at_fermi_level_percent": 85, "list_of_orders": [{"order": "parallel spins", "energy_meV_per_magnetic_atom": 0}, {"order": "spins opposed in all of the Ge–Ge pairs at 8.27 Å", "energy_meV_per_magnetic_atom": 7.3}, {"order": "parallel spins with another filling of the orbitals", "energy_meV_per_magnetic_atom": 9.0}, {"order": "no moments", "energy_meV_per_magnetic_atom": 18.1}]}, "ground_state": {"method": "r²SCAN", "program": "dft", "energy_above_hull_meV_per_atom": 30}, "notes_on_the_results": {"notes": ["By their coarse meshes of k-points, the list's energies can be several meV off.", "The magnetic order is undecided, since a rougher run with opposed spins, which are slight within the atomic spheres, ended near or below parallel spins and wasn't followed up. The values are for the lowest of the other states. DFT often gives a metal weak moments that the real one lacks, so this one's may not be real.", "No state is clearly lower than this one, of those found from seven collinear starts. The list's distances and energies, per magnetic atom, are from rougher runs with fewer k-points, on the structure relaxed from parallel spins. With the two compared states relaxed and with the full k-points, the best other state lies 6.7 meV per magnetic atom higher. One rougher run, whose opposed spins are slight within the atomic spheres, ended 0.9 meV per magnetic atom above parallel spins, and isn't counted among the other states. So parallel spins may lead by less or not at all. The atoms that count as magnetic here are 3/4 of the Ba, all of the In and all of the Ge.", "The minority spin has a gap of 0.08 eV, with the Fermi level within 0.05 eV of its upper edge."]}}